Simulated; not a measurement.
{"formula": "SrNi5P3", "space_group": "Cmcm", "property": "vacancy", "of": {"defect": "P vacancy", "site": ["P", "8f", 0, 0.381, 0.5365], "charge": 0}, "method": {"name": "r²SCAN supercell, relaxed in a fixed cell", "program": "dft", "known_error": "In 25 pure metals the vacancy's energy was 0.3 eV from the measured one on average and up to 1.1 eV off; no alloy or metallic compound was checked, and of magnetic compounds only two oxides, whose O vacancies were 0.3 and 0.9 eV too high."}, "notes": ["It is in a supercell of 90 atoms that repeats every 10.7 Å.", "In the compound the chemical potential of P is at most its element's, and wherever it is lower, the vacancy costs less by as much.", "An element's sites are numbered in the order in which the structure lists them."], "values": {"formation_energy_with_its_atom_put_in_its_element_eV": 2.9, "the_same_with_no_atom_moved_eV": 3.22, "element_as": "black P (space group Cmce; measured enthalpies usually start from red P or else from white P, which lies higher)", "change_of_net_moment_muB": 0.0}, "structure": {"cell": {"a": 3.587, "b": 11.677, "c": 11.522}, "sites": [["Sr", "4c", 0, 0.1627, 0.25], ["Ni", "4a", 0, 0, 0], ["Ni", "8f", 0, 0.1975, 0.5676], ["Ni", "8f", 0, 0.4506, 0.1449], ["P", "4c", 0, 0.8855, 0.25], ["P", "8f", 0, 0.381, 0.5365]], "relaxed_in": "r²SCAN", "starting_structure": "a calculated one from the Materials Project"}, "ground_state": {"method": "r²SCAN", "program": "dft", "energy_above_hull_meV_per_atom": 0, "magnetic_order": "none"}, "notes_on_the_results": {"notes": ["Of the sites that DFT relaxed, the cheapest is P2.", "Relaxing moves the nearest atoms: 7 Ni by between 0.07 Å inwards and 0.21 Å outwards.", "A learned potential (PET-OMat) gave DFT its first guesses, and found no other low minimum by pushing the atoms around this vacancy. Also relaxed: P1, 0.58 eV higher (its largest move is Ni's 0.25 Å). That comparison is only on the relaxation's coarser k-points."]}, "run_times": {"this_property": ["The learned potential PET-OMat, relaxations of a supercell with a vacancy (89 atoms, 2 defect positions): 37 s on 16 vCPUs (Intel Xeon).", "r²SCAN relaxation in a fixed cell, 3 runs (16 k-points): from 78 s (89 atoms, 5 steps) to 2.4 min (89 atoms, 4 steps) on 16 vCPUs (Intel Xeon), summing to 5.7 min.", "r²SCAN single point, 8 runs: from 37 s (89 atoms, 16 k-points) to 7.9 min (89 atoms, 128 k-points) on 16 vCPUs (Intel Xeon), summing to 23 min.", "r²SCAN single point (18 atoms, 80 k-points): 23 s on 4 vCPUs (Intel Xeon).", "Together these used 7.8 vCPU-hours.", "Its runs, timed or not, include those on the perfect crystal, but not any shared ones behind its element's energy."]}}